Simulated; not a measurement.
{"formula": "Cs3Na2SnP3", "space_group": "Cmce", "property": "electronic permittivity and Born charges", "method": {"name": "HSE06 perturbation theory, with the ions held, on the structure from r²SCAN+rVV10", "program": "dft", "known_error": "In our tests of HSE06 on 19 crystals without moments, the electronic permittivity was typically 2% from the measured one, and at worst 35% too low."}, "notes": ["The indices and the reflectance, at normal incidence, hold well below the gap and above the vibrations, and the polarisability is by Clausius and Mossotti's relation. A single permittivity is a mean over directions, and the single index and the reflectance follow from the mean electronic permittivity. The principal indices are listed lowest first, and the birefringence is their spread.", "Tensors have x along a and y in the plane of a and b, and a Born tensor is that of the atom at its site's listed position, with a row for each direction of the field. An element's sites are numbered in the structure's order.", "The structure's stability wasn't tested in HSE06.", "The values leave out spin–orbit coupling.", "The remaining notes are on the crystal's structure and ground state.", "The gap in r²SCAN+rVV10 is typically 20 to 30% too narrow, by our tests."], "caution": "Some of these results are doubtful; see the notes after them.", "values": {"electronic_permittivity": 5.66, "refractive_index": 2.38, "principal_refractive_indices": [2.275, 2.385, 2.472], "birefringence": 0.196, "reflectance_below_the_gap": 0.167, "electronic_polarisability_Å3_per_formula_unit": 40.5, "electronic_permittivity_tensor": [[6.11, 0, 0], [0, 5.69, 0], [0, 0, 5.18]], "born_charges_e": [{"site": "Cs1", "mean": 1.12, "tensor": [[0.92, 0, 0], [0, 1.13, -0.2], [0, -0.16, 1.33]]}, {"site": "Cs2", "mean": 1.3, "tensor": [[1.27, 0, -0.01], [-0.25, 1.22, 0.18], [0.01, 0.07, 1.4]]}, {"site": "Na1", "mean": 0.84, "tensor": [[0.67, 0, 0], [0, 1.41, 0.01], [0, 0.11, 0.45]]}, {"site": "Na2", "mean": 0.98, "tensor": [[1.47, 0, 0], [0, 0.97, 0.27], [0, -0.01, 0.49]]}, {"site": "Sn", "mean": 2.11, "tensor": [[3.09, 0, 0], [0, 1.87, -0.53], [0, -0.64, 1.37]]}, {"site": "P1", "mean": -2.46, "tensor": [[-3.02, 0, 0], [0, -2.42, 0.48], [0, 0.35, -1.93]]}, {"site": "P2", "mean": -2.6, "tensor": [[-2.83, -0.41, -0.53], [-0.31, -2.71, -0.31], [-0.35, -0.44, -2.25]]}]}, "structure": {"cell": {"a": 20.296, "b": 6.809, "c": 16.146}, "sites": [["Cs", "8f", 0, 0.2245, 0.1823], ["Cs", "16g", 0.1674, 0.2228, 0.8239], ["Na", "8d", 0.0805, 0, 0], ["Na", "8d", 0.2451, 0, 0], ["Sn", "8d", 0.4121, 0, 0], ["P", "8f", 0, 0.2015, 0.4164], ["P", "16g", 0.1577, 0.2192, 0.5924]], "relaxed_in": "r²SCAN+rVV10", "starting_structure": "a calculated one from the Materials Project"}, "ground_state": {"method": "r²SCAN+rVV10", "program": "dft", "energy_above_hull_meV_per_atom": 0, "magnetic_order": "none"}, "notes_on_the_results": {"notes": ["Those differ slightly, which adds to the error of any difference between the runs, and can by itself fail a check.", "The field's k-mesh was a little too coarse. So HSE06's response is corrected by two thirds of the change that r²SCAN shows from that mesh to a converged one, since HSE06's electronic permittivity changed by about that share in our tests. Uncorrected, the mean electronic permittivity is 5.49."]}, "run_times": {"this_property": ["HSE06 single point (36 atoms, 6 k-points): 41 s on 16 vCPUs (Intel Xeon).", "HSE06 DFPT permittivity and Born charges with their ground state (36 atoms, 6 k-points): 27 min on 32 vCPUs (AMD EPYC).", "r²SCAN DFPT permittivity and Born charges with their ground state (36 atoms, 6 k-points): 2.3 min on 16 vCPUs (AMD EPYC).", "r²SCAN DFPT permittivity and Born charges with their ground state (36 atoms, 16 k-points, further k-points of its own for the field's response): 2.4 min on 16 vCPUs (Intel Xeon).", "Together these used 16 vCPU-hours."]}}